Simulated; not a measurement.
{"material": "amorphous Ge₅Te₇₉Se₁₆", "nominal_atomic_percent": {"Ge": 5.0, "Se": 16.0, "Te": 79.0}, "how_its_cells_were_made": "A learned potential (a NEP) cooled 6 melts of about 100 atoms (starting temperature 1200 K) at 0.7 to 2.1 K/ps, under 0.3 GPa, and another, PET-MAD, annealed them. VASP, in r²SCAN+rVV10 without spin, then relaxed each glass's atoms and volume at 0 K. The melts were cooled under a load, which was chosen to bring six trial glasses near their measured densities. So fast a quench leaves more disorder than a real glass has, and the composition may really crystallise or unmix.", "cell": "Number 6 of 6. One cell's values scatter about the glass's.", "atoms_in_the_cell": {"Ge": 5, "Se": 16, "Te": 79}, "structure": {"method": "A learned potential's quench, last relaxed in r²SCAN+rVV10 by our DFT code.", "cubic_cell_side_angstrom": 15.264, "positions_angstrom": {"Ge": [[13.79, 13.71, 5.96], [2.02, 12.38, 1.43], [13.81, 13.86, 0.41], [5.99, 11.89, 6.59], [11.55, 13.16, 3.21]], "Se": [[11.09, 11.6, 4.91], [3.04, 12.98, 3.51], [12.56, 12.07, 1.36], [14.08, 13.28, 13.44], [0.57, 14.65, 6.55], [12.17, 14.25, 7.64], [3.75, 0.63, 1.03], [10.91, 1.82, 9.68], [1.11, 10.23, 1.92], [13.53, 8.76, 15.05], [3.42, 12.05, 14.85], [9.02, 6.29, 5.14], [0.58, 14.3, 1.54], [6.82, 12.01, 4.32], [13.0, 14.88, 4.05], [4.67, 6.93, 12.23]], "Te": [[14.79, 7.42, 5.23], [9.65, 10.38, 12.04], [9.36, 14.48, 2.61], [0.0, 7.03, 11.77], [7.68, 13.03, 8.24], [5.4, 13.78, 3.06], [5.07, 5.73, 4.18], [3.66, 14.51, 13.97], [13.4, 7.03, 1.7], [1.36, 10.21, 5.61], [2.93, 4.16, 14.55], [9.33, 15.03, 10.85], [13.72, 9.91, 8.76], [6.91, 9.8, 14.21], [11.55, 14.19, 12.66], [13.77, 11.1, 5.55], [4.07, 2.26, 12.63], [2.76, 9.71, 7.91], [9.51, 7.54, 2.96], [3.54, 1.73, 5.72], [3.64, 13.01, 6.82], [13.16, 5.33, 11.08], [6.95, 13.71, 14.53], [6.12, 2.67, 5.25], [11.06, 3.08, 12.99], [0.72, 12.92, 8.71], [7.21, 13.3, 11.82], [7.75, 7.1, 8.91], [5.42, 9.63, 2.6], [11.82, 12.1, 10.83], [6.35, 4.8, 7.43], [9.6, 10.69, 8.22], [12.85, 1.04, 0.8], [5.1, 3.75, 9.66], [15.11, 1.35, 13.1], [3.73, 3.87, 2.47], [9.32, 5.25, 10.32], [4.16, 0.22, 7.95], [12.03, 5.01, 14.79], [9.37, 3.72, 4.7], [3.63, 13.11, 11.14], [6.89, 7.98, 11.63], [0.77, 9.13, 14.9], [4.89, 8.33, 0.17], [11.41, 8.36, 8.51], [14.02, 9.54, 11.53], [0.32, 4.01, 13.53], [13.7, 14.21, 9.7], [1.65, 5.94, 6.15], [3.49, 7.98, 3.72], [10.25, 7.15, 14.44], [2.0, 7.1, 8.6], [8.75, 3.83, 1.96], [6.12, 1.64, 1.33], [1.37, 3.13, 9.06], [6.62, 2.51, 13.93], [9.43, 12.63, 15.22], [9.81, 0.38, 5.23], [10.31, 1.3, 14.98], [14.12, 2.6, 8.05], [8.03, 5.3, 14.16], [8.52, 9.66, 5.92], [13.16, 5.19, 8.28], [6.95, 1.65, 10.49], [8.91, 2.94, 8.68], [2.97, 9.02, 11.63], [12.9, 5.25, 4.85], [1.59, 1.07, 10.88], [11.96, 8.8, 3.33], [15.02, 3.45, 1.8], [1.22, 11.55, 11.41], [8.51, 10.33, 1.29], [5.21, 10.76, 11.27], [10.83, 7.89, 11.56], [6.79, 5.87, 1.35], [14.61, 3.13, 4.55], [5.85, 9.29, 6.9], [1.56, 5.58, 1.94], [7.38, 0.16, 6.51]]}}, "density": {"method": "The volume that VASP's r²SCAN+rVV10 gave after the learned potential's quench.", "known_error": "It was about 4% under the measured density in 32 chalcogenide glasses and films.", "g_per_cm3": 5.47}, "thermal_conductivity": {"method": "Calculated by the harmonic theory of Allen and Feldman, in r²SCAN+rVV10 without spin, by our plane-wave PAW DFT code. That relaxed the cell's atoms again at its volume, to 0.003 eV/Å, and found its force constants by perturbation theory, at 300 eV and Γ. They were interpolated to 4×4×4 wavevectors. The long-ranged forces of the Born charges are left out in this cell, where the filled and empty levels at that k-point, which may be a defect's, lie within 0.5 eV, and the levels there are smeared by 0.05 eV. A mode's diffusivity sums its couplings to the others by the heat flux, and we gave that sum's delta function a Gaussian's standard deviation of 0.26 meV, which is four spacings of the lower half of the modes. The modes have Bose–Einstein statistics, and the structure is frozen at every temperature. Anharmonicity, the long free paths of sound waves, any electrons' heat and a film's interfaces are left out.", "known_error": "It usually reads low, and it failed its check on changes. For about 35 chalcogenide glasses and films at room temperature, it gave a median of about 0.75 of the measured value, and 0.6 to 1.15 for eight in ten. Most bulk selenides read about 0.7, as did Ge₂Sb₂Te₅, the best-measured film, while one laboratory's films and two Te-rich glasses mostly read high. It followed the changes among bulk Ge–Ga–Se glasses, but among like tellurides it did worse than assuming none. Other temperatures are unchecked, and many such glasses soften or crystallise below 600 K.", "at_300_k_w_per_m_k": 0.136, "along_x_y_and_z_at_300_k_w_per_m_k": [0.137, 0.14, 0.129], "by_temperature_w_per_m_k": {"100 K": 0.129, "150 K": 0.133, "200 K": 0.134, "250 K": 0.135, "300 K": 0.136, "400 K": 0.136, "500 K": 0.136, "600 K": 0.136}}, "notes_on_the_results": {"remarks": ["1 of the 6 melts showed Bragg peaks at first, and ended amorphous only when cooled again, faster."]}, "run_times": ["r²SCAN+rVV10 relaxation, perturbation theory and Allen–Feldman sums in our DFT code (100 atoms): 3,175 s on 16 vCPUs (AMD EPYC)."]}